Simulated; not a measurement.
{"formula": "SrMgTiPt2", "space_group": "I-4m2", "property": "Bader charges", "method": {"name": "r²SCAN, with Bader's analysis of the density", "program": "our DFT code", "known_error": "In our tests on over 100 crystals, our DFT code's and VASP's mean charges of an element differed by 0.01 e in the median, and by about 0.3 e at most, in perchlorates, where our DFT code's match a calculation with all the electrons."}, "notes": ["A Bader charge is not an oxidation state: in a salt it's usually smaller, and in an alloy it also counts how the atoms share the space.", "Our own script averages the atoms' charges, and gives any maximum of the density on a bond between two like atoms of a non-metal or metalloid to those atoms.", "Electrons between the atoms, as in an electride, count as an atom's unless the density has a maximum there.", "The values leave out spin–orbit coupling."], "values": {"mean_charges_e": {"Sr": 1.39, "Mg": 1.54, "Ti": 1.34, "Pt": -2.13}, "mean_basin_volumes_Å3": {"Sr": 18.6, "Mg": 6.0, "Ti": 12.5, "Pt": 34.3}}, "structure": {"cell": {"a": 4.295, "c": 11.455}, "sites": [["Sr", "2a", 0, 0, 0], ["Mg", "2c", 0, 0.5, 0.25], ["Ti", "2d", 0, 0.5, 0.75], ["Pt", "4e", 0, 0, 0.381]], "relaxed_in": "r²SCAN", "starting_structure": "a calculated one from the Alexandria database"}, "ground_state": {"method": "r²SCAN", "program": "our DFT code", "energy_above_hull_meV_per_atom": 63, "magnetic_order": "none"}, "run_times": {"this_property": ["Our DFT code, r²SCAN single point with Bader charges (5 atoms, 864 k-points): 20 s on 4 vCPUs (AMD EPYC)."]}}